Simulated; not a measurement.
{"formula": "LiBaPO4", "space_group": "P31c", "property": "Seebeck coefficient against doping and temperature", "of": {"carriers": "electrons"}, "method": {"name": "Boltzmann equation at a constant relaxation time, on HSE06's bands with spin–orbit coupling, as our own script fitted them to its levels and r²SCAN's", "program": "The DFT code and BoltzTraP2 26.3.1", "known_error": "In our only tests with gaps over 1 eV in r²SCAN, on three oxides and TiCoSb, whose gaps reach 2.2 eV, it fell short of all 14 measured coefficients, typically by a third. Our checks add no k-points between the lines that a note describes, so a value can occasionally be off by several times what they show, above all where many bands cross near an edge, as in a supercell."}, "notes": ["Each mass is that of one parabolic band with as many electrons and the same conductivity or Seebeck coefficient.", "The values without an axis are for grains of all orientations side by side.", "While one sign of carrier conducts, the coefficient depends on how the relaxation time changes with energy, and not on its length. The second set of values has scattering in proportion to the density of states, which in doped crystals missed measurements by more, nearly always falling short, and sometimes had the wrong sign.", "The highest power factor is sought among the dopings of 10¹⁷ to 10²¹ per cm³ that give the coefficient the carriers' own sign, and leave the Fermi level within 0.5 eV of the gap.", "Doping only moves the Fermi level in the static crystal's bands, which is crude at 10²¹ per cm³. Phonon drag and polarons are left out, and whether the crystal can be so doped or so heated isn't calculated.", "The remaining notes are on the crystal's structure and ground state.", "The gap in r²SCAN is typically 20 to 30% too narrow, by our tests."], "values": {"net_doping_per_cm3": [1e+18, 1e+19, 1e+20, 1e+21], "seebeck_coefficient_microvolt_per_K": {"300 K": [-418, -226, -76, null], "600 K": [-508, -312, -135, null], "900 K": [-562, -365, -179, null]}, "seebeck_coefficient_with_scattering_by_density_of_states_microvolt_per_K": {"300 K": [-373, -184, -49, null], "600 K": [-460, -265, -95, null], "900 K": [-511, -314, -132, null]}, "seebeck_coefficient_by_axis_microvolt_per_K": {"a": {"300 K": [-418, -226, -76, null], "600 K": [-509, -313, -135, null], "900 K": [-562, -365, -179, null]}, "c": {"300 K": [-418, null, -75, null], "600 K": [-508, -312, -135, null], "900 K": [-562, -364, -179, null]}}, "conductivity_over_relaxation_time_1e18_per_ohm_m_s": {"300 K": [0.05, 0.5, 4.8, null], "600 K": [0.048, 0.48, 4.6, null], "900 K": [0.046, 0.46, 4.5, null]}, "conductivity_over_relaxation_time_by_axis_1e18_per_ohm_m_s": {"a": {"300 K": [0.053, 0.53, 5.1, null], "600 K": [0.052, 0.51, 5.0, null], "900 K": [0.05, 0.49, 4.8, null]}, "c": {"300 K": [0.043, null, 4.1, null], "600 K": [0.041, 0.41, 3.9, null], "900 K": [0.039, 0.39, 3.8, null]}}, "fermi_level_above_the_conduction_band_bottom_eV": {"300 K": [-0.06, 0.01, 0.13, null], "600 K": [-0.18, -0.05, 0.12, null], "900 K": [-0.31, -0.13, 0.09, null]}, "conductivity_mass_in_electron_masses": {"300 K": [0.57, 0.57, 0.59, null], "600 K": [0.59, 0.59, 0.61, null], "900 K": [0.61, 0.61, 0.63, null]}, "seebeck_mass_in_electron_masses": {"300 K": [0.56, 0.56, 0.56, null], "600 K": [0.56, 0.56, 0.57, null], "900 K": [0.57, 0.57, 0.57, null]}, "highest_power_factor_over_relaxation_time_1e10_W_per_m_K2_s": {"300 K": 3.1, "600 K": 8.4, "900 K": 15}, "doping_at_that_power_factor_per_cm3": {"300 K": 4e+19, "600 K": 1e+20, "900 K": 2e+20}, "seebeck_coefficient_at_that_power_factor_microvolt_per_K": {"300 K": -131, "600 K": -138, "900 K": -139}, "gap_of_these_bands_eV": 6.35}, "structure": {"cell": {"a": 5.116, "c": 8.692}, "sites": [["Li", "2b", "1/3", "2/3", 0], ["Ba", "2a", 0, 0, 0.1923], ["P", "2b", "1/3", "2/3", 0.3956], ["O", "2b", "1/3", "2/3", 0.2175], ["O", "6c", 0.0519, 0.3757, 0.4505]], "relaxed_in": "r²SCAN", "starting_structure": "a calculated one from the Open Quantum Materials Database"}, "ground_state": {"method": "r²SCAN", "program": "dft", "energy_above_hull_meV_per_atom": 7, "magnetic_order": "none"}, "notes_on_the_results": {"notes": ["The bands are r²SCAN's, corrected by a fit to HSE06's own levels at 51 k-points. Near the edges the fit misses a point that is left out of it by about 1 meV, on average.", "The bands have a gap of 6.35 eV, against a gap of 5.22 eV in r²SCAN with spin–orbit coupling.", "Within 0.3 eV of their bottom, the conduction bands have minima at Γ (one valley).", "The sums count the calculated bands' states within 1.2 eV of the band edges, with BoltzTraP2's limit on the Fermi function's argument (fd._FD_XMAX) set to 60. For the second set, our script finds the mean squared velocity at each energy in bins of 0.005 meV, on up to eight randomly shifted k-meshes.", "BoltzTraP2 interpolated the bands from 483 k-points that symmetry leaves distinct, and misses further points near the edges by about 1 meV. The crystal's lattice planes lie up to 8.7 Å apart, so each k-point near a band edge was put on a line of 12 across the zone, at right angles to those planes. As a check, the sums were repeated with lines of half as many, and with a Fourier series that is smoother from one line to the next, each time with other random shifts. That changes the given tables of Seebeck coefficients and conductivities by 4% or less, with a coefficient's size taken as at least 86 μV/K and at most 500. Any that it changes by over 5%, or doesn't give, is null, as is an axis's coefficient wherever its conductivity is. So is any mass or power factor that rests on one, or itself changes by over 10%, or whose best doping isn't settled.", "A Seebeck coefficient is also null where the Fermi level would lie over 0.5 eV beyond the gap, which wasn't calculated.", "The remaining notes are on the crystal's structure and ground state.", "The crystal's relaxation began in space group Cc with 14 atoms in the primitive cell, and ended within 0.03 Å of the higher symmetry of space group P31c."]}, "run_times": {"this_property": ["r²SCAN+SOC single point with band energies, 4 runs (14 atoms, 48 k-points): from 10 s (bands at 11 k-points) to 35 s (bands at 80 k-points) on 16 vCPUs (Intel Xeon), summing to 90 s.", "Gaussian-process model of a hybrid's correction to the bands, 3 runs: 2 to 3 s each on 4 vCPUs, summing to 7 s.", "HSE06+SOC single point with band energies, 2 runs (14 atoms, 24 k-points, light settings): 3.5 min (bands at 22 k-points) and 4.9 min (bands at 18 k-points) on 16 vCPUs (Intel Xeon).", "r²SCAN+SOC single point with band energies, 2 runs (14 atoms, 48 k-points, bands at 166 k-points): 55 s to 2.4 min each on 16 vCPUs (Intel Xeon).", "BoltzTraP2, band interpolation and Boltzmann transport, 3 runs (14 atoms, 16 bands): from 41 s to 44 s (both of those: 483 irreducible k-points) on 4 vCPUs (Intel Xeon), summing to 2.1 min.", "BoltzTraP2, band interpolation and search for valleys (14 atoms, 16 bands, 157 irreducible k-points): 4 s on 4 vCPUs (Intel Xeon).", "Together these used 3.7 vCPU-hours."]}}